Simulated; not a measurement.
{"formula": "ZnAs2", "space_group": "P2_1/c", "property": "point defect", "of": {"defect": "interstitial H"}, "method": {"name": "r²SCAN supercell at one k-point, searched from several starting structures in PBEsol, corrected for its size, and set against HSE06's band edges", "program": "VASP 6.6.1, with our DFT code for the band edges and the permittivity, and pydefect 0.10.1 for the correction", "known_error": "Hydrogen's levels were 0.07 eV from measured ones on average in eight semiconductors; formation energies were 0.5 eV off for Schottky and Frenkel pairs, nearly all in halides, and a like calculation of neutral oxygen vacancies was 0.8 eV off."}, "notes": ["Charges from +1 to −1 were calculated, in a supercell of 48 atoms whose images lie 10.9 Å apart. There, at one mean-value k-point, away from Γ, VASP relaxed 13 defect structures with PBEsol, and then, with r²SCAN, the best at each charge that the defect held. A relaxation stops, often at its first step in the second functional, once it is predicted to gain under 4 meV more in the first or 8 meV in the second, and that gain is counted. One that runs out of steps may have up to 50 meV left. The size correction (after Kumagai and Oba) uses a static permittivity of 11.2 to 12.5 by axis, from our DFT code's perturbation theory with r²SCAN. That functional gives this crystal a direct gap of only 0.52 eV, so the permittivity is a rough one, from a coarse k-mesh that avoids the points of high symmetry.", "H₂ is taken as no richer than at 1000 K and 1 bar, and all else is at 0 K.", "Only its likeliest places were calculated, so a lower one may have been missed. Only the nearest neighbours are listed, so longer bonds may be left out."], "structure": {"cell": {"a": 9.274, "b": 7.69, "c": 8.015, "beta": 102.48}, "sites": [["Zn", "4e", 0.0817, 0.2493, 0.3946], ["Zn", "4e", 0.3888, 0.6002, 0.2232], ["As", "4e", 0.067, 0.7442, 0.8924], ["As", "4e", 0.2377, 0.5127, 0.4329], ["As", "4e", 0.2434, 0.5082, 0.9364], ["As", "4e", 0.3852, 0.5759, 0.7194]], "relaxed_in": "r²SCAN", "starting_structure": "a measured one from the Crystallography Open Database"}, "values": {"host_band_gap_eV": 0.91, "stable_charges": [1, -1], "transition_levels": [{"charges": "+1/-1", "above_valence_band_eV": 0.54, "below_conduction_band_eV": 0.38}], "formation_energy_with_fermi_level_at_valence_band_top_eV": {"+1": 1.23, "-1": 2.3}, "formation_energy_with_fermi_level_in_mid_gap_eV": 1.69, "growth_for_these_energies": {"favours_the_defect": "most", "chemical_potentials_from_elements_at_0_K_eV": {"H": -0.71}, "in_equilibrium_with": ["H₂ gas at 1000 K and 1 bar"]}}, "ground_state": {"method": "r²SCAN", "program": "our DFT code", "energy_above_hull_meV_per_atom": 0, "magnetic_order": "none"}, "notes_on_the_results": {"notes": ["Aligned by the mean electrostatic potential, HSE06's valence-band top lies 0.19 eV below r²SCAN's, and its conduction-band bottom 0.22 eV above r²SCAN's, whose gap is 0.51 eV with the supercell's settings. Unless it is said below, a deep level stays put while those edges move, so its depth changes by that edge's shift.", "The level (+1/−1) takes more than one electron at once (negative U), and there the charge 0 lies 0.36 eV higher by a hydrogen-like estimate.", "At a charge of +1, it has 1 As at 1.55 Å. At a charge of −1, it has 1 As at 1.54 Å.", "The remaining notes are on the crystal's structure and ground state.", "At its size, the gap in r²SCAN is typically 20 to 40% too narrow, by our tests, and can be under half the real one."]}, "run_times": {"this_property": ["Our DFT code, r²SCAN single point (24 atoms, 3×3×3 k-mesh): 22 s on 4 vCPUs (AMD EPYC).", "Our DFT code, HSE06 single point with band energies (24 atoms, 30 k-points, bands at 2 k-points): 3.9 min on 32 vCPUs (AMD EPYC).", "Our DFT code, r²SCAN single point with band energies (24 atoms, 36 k-points, bands at 4 k-points): 10 s on 16 vCPUs (AMD EPYC).", "Our DFT code, r²SCAN DFPT permittivity and Born charges with their ground state (24 atoms, 18 k-points): 9.9 min on 16 vCPUs (AMD EPYC).", "Our DFT code, r²SCAN DFPT Γ-point phonons with their ground state (24 atoms, 18 k-points): 60 min on 16 vCPUs (AMD EPYC).", "pydefect, finite-size charge corrections, 13 runs: 2 to 3 s each on 4 vCPUs (AMD EPYC), summing to 27 s.", "Its runs, timed or not, include those on the perfect crystal, and any on an element, but not those behind its hull of competing phases."]}}